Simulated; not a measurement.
{"formula": "SrHgZnF6", "space_group": "P-31c", "property": "electric field gradients and quadrupole couplings", "method": {"name": "r²SCAN", "program": "dft", "known_error": "These runs use's own PAW data, which differ from the ground state's."}, "notes": ["The gradients are for atoms at rest. Vzz is the tensor's principal value of largest size. A coupling is the size of eQVzz/h, for the isotope's tabulated quadrupole moment Q (Stone, IAEA, INDC(NDS)-0833, 2021).", "Spin–orbit coupling is left out, which can move the gradients at and beside Hg. In our tests it moved some heavy elements' by next to nothing, and Bi's in Bi₂Se₃ by over half.", "We haven't compared a gradient at Hg with measurement, so the known error doesn't cover it.", "The remaining notes are on the crystal's structure and ground state.", "The gap of a halide in r²SCAN is typically 25 to 35% too narrow, by our tests."], "values": {"sites": {"Sr": {"Vzz_1e21_V_per_m2": 0.26, "asymmetry": 0.0, "isotope": "87Sr", "quadrupole_coupling_size_MHz": 1.89, "highest_NQR_line_MHz": 0.315}, "Hg": {"Vzz_1e21_V_per_m2": 11.9, "asymmetry": 0.0, "Vzz_axis": "along c", "isotope": "201Hg", "quadrupole_coupling_size_MHz": 111, "highest_NQR_line_MHz": 55.6}, "Zn": {"Vzz_1e21_V_per_m2": 0.71, "asymmetry": 0.0, "isotope": "67Zn", "quadrupole_coupling_size_MHz": 2.08, "highest_NQR_line_MHz": 0.625}, "F": {"Vzz_1e21_V_per_m2": -6.36, "asymmetry": 0.37}}}, "structure": {"cell": {"a": 5.681, "c": 10.123}, "sites": [["Sr", "2b", 0, 0, 0], ["Hg", "2c", "1/3", "2/3", 0.25], ["Zn", "2d", "2/3", "1/3", 0.25], ["F", "12i", 0.0364, 0.3687, 0.6382]], "relaxed_in": "r²SCAN", "starting_structure": "a calculated one from the Alexandria database"}, "ground_state": {"method": "r²SCAN", "program": "dft", "energy_above_hull_meV_per_atom": 54, "magnetic_order": "none"}, "run_times": {"this_property": ["r²SCAN single point with electric field gradients (18 atoms, 196 k-points): 34 s on 4 vCPUs (Intel Xeon)."]}}